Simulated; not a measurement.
{"formula": "Ca5Rh2Zn5", "space_group": "C2/m", "property": "orbital make-up of the electronic states", "method": {"name": "r²SCAN, with Löwdin's projections of the states", "program": "our DFT code", "known_error": "In our tests on 61 crystals, our DFT code and VASP agreed within 0.05 eV on a centre and 1 point on a share nine times in ten, but another choice of orbitals often changes a share by 10 to 60% of itself, and typically moves a centre by 0.1 eV, or by 0.3 for an early metal's d and 0.7 for a metal's p."}, "notes": ["Our DFT code projects the states on free atoms' orbitals, made orthogonal by Löwdin's method, and our own script averages over energy, so counts and shares are approximate.", "A shell's centre is the mean energy of the middle 80% of its filled states, over all its element's atoms, and its marks are the means around their 10% and 90% points. Its count includes its share of the bonds, so a formally empty shell has one too.", "In our tests against measurement (in arXiv:1505.05245 and arXiv:2007.11150), r²SCAN put the d states of Zn and Cd 1.6 to 3.2 eV too high.", "Energies are from the Fermi level, and states are counted down to −12 eV, or −17 for Zn 3d. A shell may have gaps between its marks, so its centre is a mean and needn't be a level. Weight in a distant band can pull a mark far out, and the centre too.", "Densities of states are of both spins, and are converged to about 5%, except beside narrow peaks and in dips. Those at the Fermi level are averaged over about 0.1 eV, so beside a steep edge they take in its tail.", "The empty d shell of Ca is projected on for the shares, and not for the counts.", "The d shell of Ca is wide enough to take in part of the neighbours' states, so its weight at the Fermi level can be too high."], "caution": "Some of these results are doubtful; see the notes after them.", "structure": {"cell": {"a": 15.584, "b": 4.132, "c": 11.462, "beta": 130.82}, "sites": [["Ca", "2a", 0, 0, 0], ["Ca", "4i", 0.2969, 0, 0.4173], ["Ca", "4i", 0.3803, 0, 0.1804], ["Rh", "4i", 0.3924, 0, 0.7447], ["Zn", "2c", 0, 0, 0.5], ["Zn", "4i", 0.0636, 0, 0.3287], ["Zn", "4i", 0.289, 0, 0.8402]], "relaxed_in": "r²SCAN", "starting_structure": "a calculated one from the Alexandria database"}, "values": {"filled_shells": {"Rh 4d": {"electrons_per_atom": 9.0, "centre_eV": -2.0, "lower_mark_eV": -3.1, "upper_mark_eV": -1.2}, "Zn 3d": {"electrons_per_atom": 10.0, "centre_eV": -7.32, "lower_mark_eV": -7.5, "upper_mark_eV": -7.1}}, "states_at_the_fermi_level_per_eV_per_atom": 0.5, "mean_states_per_eV_per_atom_in_ranges_from_the_fermi_level": {"−1.5 to 0 eV": 0.46, "−0.3 to 0 eV": 0.5, "0 to 0.3 eV": 0.53, "0 to 1.5 eV": 0.62}, "shares_at_the_fermi_level_percent": {"Ca 3d": 37, "Rh 4d": 12, "Zn 3d": 1, "the rest": 50}, "states_at_the_fermi_level_per_eV_per_atom_of_its_element": {"Ca 3d": 0.45, "Rh 4d": 0.37, "Zn 3d": 0.007}}, "ground_state": {"method": "r²SCAN", "program": "our DFT code", "energy_above_hull_meV_per_atom": 71, "magnetic_order": "none"}, "notes_on_the_results": {"notes": ["Within 1.5 eV of the Fermi level the density of states, per eV and atom and averaged over about 0.1 eV, is highest (1.02) at the lower end of that range. Within 1.5 eV of the Fermi level it is lowest (0.35) at −0.95 eV.", "The rest of the states lies in shells that aren't named, such as most elements' outer s, or in no orbital, as between the atoms. At the Fermi level it is so large that the named shells are a poor description. Most metals' empty p shells aren't projected on, so their neighbours' counts and shares take in part of that weight."]}, "run_times": {"this_property": ["Our DFT code, r²SCAN single point with density of states, 2 runs (12 atoms, 9×9×9 k-mesh, 17×17×17 k-mesh for the density of states): 3.9 to 4.2 min each on 16 vCPUs (AMD EPYC).", "Of these, the runs added for the analysis of the shells (methods run: r²SCAN) used 62 vCPU-minutes.", "Of these, the runs added for the analysis of the Fermi level (methods run: r²SCAN) used 67 vCPU-minutes.", "A calculation may also rest on runs that weren't added for it."]}}